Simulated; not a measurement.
{"formula": "Y4GeSb2Se", "space_group": "P2/m", "property": "band gap", "method": {"name": "HSE06, without phonons or spin–orbit coupling, but for the values that name the coupling", "program": "dft", "known_error": "In our tests HSE06 closed several narrow gaps, of up to 0.3 eV, and an optical one of 0.75 eV. A zero can also be false where the real crystal has a lower symmetry."}, "notes": ["The calculation keeps the crystal's symmetry, so it could miss a gap that needs orbitals or charges to order, or atoms to pair."], "values": {"band_gap_eV": 0.0, "band_gap_with_spin_orbit_eV": 0.0}, "structure": {"cell": {"a": 7.334, "b": 4.244, "c": 7.364, "beta": 109.3}, "sites": [["Y", "2m", 0.2453, 0, 0.7618], ["Y", "2n", 0.2398, 0.5, 0.2343], ["Ge", "1a", 0, 0, 0], ["Sb", "1f", 0, 0.5, 0.5], ["Sb", "1g", 0.5, 0, 0.5], ["Se", "1e", 0.5, 0.5, 0]], "relaxed_in": "r²SCAN+rVV10", "starting_structure": "a calculated one from the Alexandria database"}, "ground_state": {"method": "r²SCAN+rVV10", "program": "dft", "energy_above_hull_meV_per_atom": 32, "band_gap_eV": 0.0, "band_gap_with_spin_orbit_eV": 0.0, "magnetic_order": "none"}, "notes_on_the_results": {"notes": ["When HSE06 is made self-consistent with spin–orbit coupling, there is still no gap."]}, "run_times": {"this_property": ["HSE06 single point with band energies (8 atoms, 80 k-points, bands at 5 k-points): 27 s on 16 vCPUs (AMD EPYC).", "r²SCAN+SOC single point with band energies (8 atoms, 120 k-points, with a search for the band edges over many further k-points): 14 s on 16 vCPUs (AMD EPYC).", "HSE06+SOC single point with band energies (8 atoms, 80 k-points, bands at 1 k-point): 1.8 min on 32 vCPUs (AMD EPYC).", "r²SCAN single point (8 atoms, 48 k-points): 7 s on 4 vCPUs (AMD EPYC).", "r²SCAN single point (8 atoms, 384 k-points): 10 s on 16 vCPUs (AMD EPYC).", "r²SCAN single point with band energies (8 atoms, 224 k-points, bands at 299 k-points): 12 s on 16 vCPUs (AMD EPYC).", "Together these used 74 vCPU-minutes."]}}